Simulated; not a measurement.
{"formula": "Sn2GeBr6", "space_group": "P-3m1", "property": "electric field gradients and quadrupole couplings", "method": {"name": "r²SCAN+rVV10", "program": "dft", "known_error": "In our tests on 74 crystals, 83 quadrupole couplings of various elements lay typically 10% from the measured ones, and within 25% four times in five, though small ones can be far off."}, "notes": ["The gradients are for atoms at rest. Vzz is the tensor's principal value of largest size. A coupling is the size of eQVzz/h, for the isotope's tabulated quadrupole moment Q (Stone, IAEA, INDC(NDS)-0833, 2021). A site's number counts its element's sites in the structure's order.", "Spin–orbit coupling is left out, which can move the gradients at and beside Sn. In our tests it moved some heavy elements' by next to nothing, and Bi's in Bi₂Se₃ by over half.", "The remaining notes are on the crystal's structure and ground state.", "The gap of a halide in r²SCAN+rVV10 is typically 25 to 35% too narrow, by our tests."], "structure": {"cell": {"a": 4.184, "c": 19.142}, "sites": [["Sn", "2d", "1/3", "2/3", 0.3293], ["Ge", "1a", 0, 0, 0], ["Br", "2c", 0, 0, 0.2383], ["Br", "2d", "1/3", "2/3", 0.079], ["Br", "2d", "1/3", "2/3", 0.5797]], "relaxed_in": "r²SCAN+rVV10", "starting_structure": "a calculated one from the Open Quantum Materials Database"}, "values": {"sites": {"Sn": {"Vzz_1e21_V_per_m2": 0.85, "asymmetry": 0.0}, "Ge": {"Vzz_1e21_V_per_m2": 1.33, "asymmetry": 0.0, "isotope": "73Ge", "quadrupole_coupling_size_MHz": 6.31, "highest_NQR_line_MHz": 1.05}, "Br1": {"Vzz_1e21_V_per_m2": 2.22, "asymmetry": 0.0, "Vzz_axis": "along c", "isotope": "79Br", "quadrupole_coupling_size_MHz": 16.6, "highest_NQR_line_MHz": 8.3}, "Br2": {"Vzz_1e21_V_per_m2": -5.2, "asymmetry": 0.0, "Vzz_axis": "along c", "isotope": "79Br", "quadrupole_coupling_size_MHz": 38.8, "highest_NQR_line_MHz": 19.4}, "Br3": {"Vzz_1e21_V_per_m2": 2.17, "asymmetry": 0.0, "Vzz_axis": "along c", "isotope": "79Br", "quadrupole_coupling_size_MHz": 16.2, "highest_NQR_line_MHz": 8.08}}}, "ground_state": {"method": "r²SCAN+rVV10", "program": "dft", "energy_above_hull_meV_per_atom": 51, "magnetic_order": "none"}, "notes_on_the_results": {"notes": ["By Löwdin's projections, Br1's p orbital along the axis of Vzz holds 1.78 electrons, and the two across it 1.77 each on average; Br2's p orbital along the axis of Vzz holds 1.80 electrons, and the two across it 1.73 each on average; Br3's p orbital along the axis of Vzz holds 1.78 electrons, and the two across it 1.77 each on average. These counts move charge from anions to cations, so they compare only between sites with like neighbours, and to about 0.03 electron. In our tests an imbalance of under 0.2 electron followed the gradient poorly."]}, "run_times": {"this_property": ["r²SCAN+rVV10 single point with electric field gradients (9 atoms, 162 k-points): 21 s on 4 vCPUs (Intel Xeon).", "r²SCAN+rVV10 single point (9 atoms, 162 k-points): 34 s on 4 vCPUs (Intel Xeon).", "Together these used 3.7 vCPU-minutes."]}}